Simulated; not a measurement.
{"formula": "CdSiSb2", "space_group": "I-42d", "property": "point defect", "of": {"defect": "Si vacancy"}, "method": {"name": "HSE06 supercell at one k-point, with the atoms held where r²SCAN+rVV10 left them after a search in PBEsol, and corrected for its size", "program": "VASP 6.6.1, with our DFT code for the band gap and the permittivities, our DFT code for the step to the valence-band top, our DFT code for the search for higher spins, and pydefect 0.10.1 for the correction", "known_error": "This sort of defect wasn't checked systematically, but donors' levels deeper than 0.1 eV were 0.3 eV from measured ones on average, and anion vacancies' 0.5 eV. Any check of this hybrid's levels against measurement, here or in the notes, used r²SCAN's step from the supercell's highest filled level to the valence-band top. None was repeated with the hybrid's own step, which is used here. That step is calculated in our DFT code, and is taken to be the same in VASP."}, "notes": ["Charges from +2 to −4 were calculated, in a supercell of 48 atoms whose images lie 11.6 Å apart. There, at one mean-value k-point, away from Γ, VASP relaxed 37 defect structures with PBEsol, and then, with r²SCAN+rVV10, the best at each charge that the defect held. A relaxation stops, often at its first step in the second functional, once it is predicted to gain under 4 meV more in the first or 8 meV in the second, and that gain is counted. One that runs out of steps may have up to 50 meV left. The size correction (after Kumagai and Oba) uses a static permittivity of 16.0.", "The remaining notes are on the crystal's structure and ground state.", "Without spin–orbit coupling, a narrow gap in r²SCAN+rVV10 of a compound of Sb, Te, Hg or Tl can be too wide as well as too narrow.", "With spin–orbit coupling a gap in r²SCAN+rVV10 is usually too narrow, so it needn't be nearer the real one than the gap without."], "caution": "Some of these results are doubtful; see the notes after them.", "values": {"host_band_gap_eV": 0.94, "stable_charges": [0, -2, -3], "further_charges_may_be_stable": true, "transition_levels": [{"charges": "0/-2", "above_valence_band_eV": 0.61, "below_conduction_band_eV": 0.33}, {"charges": "-2/-3", "above_valence_band_eV": 0.77, "below_conduction_band_eV": 0.17}]}, "structure": {"cell": {"a": 6.318, "c": 11.984}, "sites": [["Cd", "4a", 0, 0, 0], ["Si", "4b", 0, 0, 0.5], ["Sb", "8d", 0.2788, 0.25, 0.125]], "relaxed_in": "r²SCAN+rVV10", "starting_structure": "a calculated one from the Alexandria database"}, "ground_state": {"method": "r²SCAN+rVV10", "program": "our DFT code", "energy_above_hull_meV_per_atom": 79, "magnetic_order": "none"}, "notes_on_the_results": {"notes": ["VASP then ran HSE06 on seven of the defect's structures and on the perfect cell, with the atoms held. Those are the states that were stable in r²SCAN or might become so, and the hybrid hasn't tested any other charge. The valence-band top is the perfect cell's highest level, moved by HSE06's own step from its k-point to the true top, and the gap of 0.9 eV is HSE06's by our DFT code. These values leave out spin–orbit coupling, which narrows the ground state's gap by 0.14 eV. The step from the perfect cell's highest filled level to the valence-band top is 0.42 eV, by two HSE06 runs in our DFT code on r²SCAN+rVV10's structures: the perfect supercell at its one k-point, and the crystal's own cell on a k-mesh. Having only one k-point shifts that level, usually downwards through the exact exchange, and counting the step from it cancels that error.", "A hybrid can put a charge's structures and spins in another order than r²SCAN+rVV10 does, and tends to favour bonds between anions. So any other one that r²SCAN+rVV10 had relaxed was to be repeated too, if by r²SCAN+rVV10's differences of energy it would come within 0.2 eV of being stable in HSE06, or within 0.8 eV where it has more such bonds than r²SCAN+rVV10's choice. None came so near.", "As the Fermi level rises through the gap, the defect's charge goes from 0 to −2, then −3. (0/−2) lies 0.61 eV above the valence-band top and 0.33 eV below the conduction-band bottom. It takes more than one electron at once (negative U), and there the charge −1 lies 0.18 eV higher. (−2/−3) lies 0.77 eV above the valence-band top and 0.17 eV below the conduction-band bottom. No positive state was found to be stable in the gap (though the crossing (+1/0) lies only 0.05 eV inside the valence band).", "Counting from the valence-band top, the study from r²SCAN+rVV10's energies, in the same gap, has (0/−2) at 0.35 eV; (−2/−3) at 0.73 eV. Not all of that study's levels are settled.", "At a charge of −3, with one unpaired electron and 50% of the atoms' spin on two Sb, its 4 nearest Sb (at first 2.59 Å away) move about 0.4 Å inwards. At a charge of −2, its 4 nearest Sb (at first 2.59 Å away) move about 0.4 Å inwards, and two Sb have formed a bond of 3.30 Å. At a charge of 0, one Sb atom nearby moves 2.0 Å, into the empty site, and then has 3 Sb at 2.88 Å.", "Where a closed shell's last filled and first empty orbitals lay close in energy and were at least partly localised, our DFT code relaxed it in r²SCAN+rVV10 both without spin and as a triplet. For the charge of −2, where they lay 0.35 eV apart, the triplet lies 0.30 eV higher than the closed shell once the spread carriers have moved with the band edges (0.14 eV higher before). So the spin at −2 is unsure in r²SCAN+rVV10. Our DFT code then ran HSE06 on both spins, each held at its own structure in r²SCAN+rVV10. In HSE06 the triplet at −2 is 0.15 eV higher than the closed shell. No state with opposed spins and no net moment was sought.", "At a charge of −2 or above, the vacancy's holes can bond the anions around it in many ways. So further starting structures brought those anions together, or moved one towards the empty site. The most promising new structures, if any, were also relaxed in r²SCAN+rVV10, and count where it finds them clearly lower. A still lower one isn't ruled out. That near the conduction-band bottom, and at so high a charge, (−2/−3) may not lie in the gap at all, given the error of the correction for the cell's size.", "At a charge of 0 it has in effect become Sb on Si's site beside a vacancy of Sb. No barrier to that change was calculated, so a plain vacancy may persist, with other levels. Only the nearest neighbours are listed, so longer bonds may be left out.", "The closed shell at a charge of −4 didn't come out stable, but may be, since in r²SCAN the size correction and the valence-band top's move to HSE06's come to over two thirds of its level's height."]}, "run_times": {"this_property": ["Our DFT code, r²SCAN single point, 2 runs (8 atoms): 6 s (36 k-points) and 9 s (200 k-points) on 4 vCPUs (AMD EPYC).", "Our DFT code, r²SCAN single point with band energies, 2 runs (8 atoms, 5×5×5 k-mesh): 9 s (bands at 3 k-points) and 19 s (bands at 61 k-points) on 4 vCPUs (AMD EPYC).", "Our DFT code, HSE06 single point with band energies (8 atoms, 75 k-points, bands at 2 k-points): 62 s on 16 vCPUs (AMD EPYC).", "Our DFT code, r²SCAN single point with band energies (8 atoms, 75 k-points, bands at 4 k-points): 15 s on 4 vCPUs (Intel Xeon).", "Our DFT code, r²SCAN DFPT Γ-point phonons, permittivity and Born charges with their ground state (8 atoms, 200 k-points, further k-points of its own for the field's response): 1.9 min on 16 vCPUs (Intel Xeon).", "pydefect, finite-size charge corrections, 43 runs: 2 to 3 s each on 4 vCPUs, summing to 1.7 min.", "Our DFT code, r²SCAN+rVV10 relaxation of a supercell's atoms, to compare its spins, 2 runs (47 atoms, 1 k-point): 93 s (2 steps) and 6.8 min (spin-polarised, 4 steps) on 4 vCPUs (Intel Xeon).", "Our DFT code, HSE06 single point of a supercell, to compare its spins, 2 runs (47 atoms, 1 k-point): 1.7 min and 4.1 min (spin-polarised) on 4 vCPUs (Intel Xeon).", "Our DFT code, HSE06 single point of the perfect supercell for the step to the valence-band top (48 atoms, 1 k-point): 27 s on 16 vCPUs (Intel Xeon).", "Our DFT code, HSE06 single point with band edges for the step to the valence-band top (8 atoms, 125 k-points): 28 s on 16 vCPUs (Intel Xeon).", "Its runs, timed or not, include those on the perfect crystal, and the semilocal search for the defect's structures."]}}